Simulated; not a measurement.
{"formula": "C6H9ClN2O6P2", "space_group": "P-1", "property": "spin–orbit splittings at the band edges", "method": {"name": "r²SCAN with spin–orbit coupling", "program": "dft", "known_error": "In our tests on 11 semiconductors with no atom heavier than tellurium, r²SCAN's split-off energies were typically 5% under the measured ones (in Carrier and Wei, arXiv:cond-mat/0403409), while its gaps are usually too narrow, and its spin splittings have had only one test against measurement (Sakano et al., arXiv:1205.3005)."}, "notes": ["The bands, and so the gap, were made self-consistent with spin–orbit coupling, with no atom moved.", "The crystal has an inversion, which with time reversal keeps every level twofold, so no band's spins are split.", "Coordinates of k are in the reciprocal axes of the conventional cell.", "The remaining notes are on the crystal's structure and ground state.", "The gap in r²SCAN+rVV10 is typically 20 to 30% too narrow, by our tests."], "structure": {"cell": {"a": 7.573, "b": 8.508, "c": 8.99, "alpha": 110.61, "beta": 102.37, "gamma": 94.63}, "sites": [["C", "2i", 0.0546, 0.2838, 0.2515], ["C", "2i", 0.1962, 0.9753, 0.4501], ["C", "2i", 0.1935, 0.1284, 0.4228], ["C", "2i", 0.3175, 0.2711, 0.5433], ["C", "2i", 0.4139, 0.11, 0.7071], ["C", "2i", 0.427, 0.2613, 0.6831], ["H", "2i", 0.003, 0.0185, 0.2004], ["H", "2i", 0.0919, 0.3972, 0.366], ["H", "2i", 0.1852, 0.5099, 0.9547], ["H", "2i", 0.2331, 0.9842, 1.0153], ["H", "2i", 0.2867, 0.8639, 0.6173], ["H", "2i", 0.329, 0.3912, 0.5272], ["H", "2i", 0.4888, 0.0922, 0.8148], ["H", "2i", 0.5109, 0.3111, 0.2537], ["H", "2i", 0.4783, 0.628, 0.2261], ["P", "2i", 0.1858, 0.717, 0.8402], ["P", "2i", 0.2142, 0.309, 0.1299], ["O", "2i", 0.1693, 0.4516, 0.0755], ["O", "2i", 0.2057, 0.5456, 0.8561], ["O", "2i", 0.2082, 0.138, -0.0031], ["O", "2i", 0.2403, 0.8601, 0.0146], ["O", "2i", 0.2955, 0.7437, 0.7267], ["O", "2i", 0.4003, 0.3669, 0.2679], ["N", "2i", 0.0709, 0.1321, 0.2896], ["N", "2i", 0.3004, 0.9731, 0.5895], ["Cl", "2i", 0.0689, 0.7867, 0.3115]], "relaxed_in": "r²SCAN+rVV10", "starting_structure": "a measured one from the Crystallography Open Database"}, "values": {"r²SCAN_gap_without_the_coupling_eV": 2.57, "r²SCAN_gap_with_the_coupling_eV": 2.57, "valence_top_at": "zone-boundary point k = (0, 0.5, −0.5)", "conduction_bottom_at": "Γ", "valence_spin_splitting_meV": 0, "valence_spin_splitting_coefficient_α_eV_Å": 0, "conduction_spin_splitting_meV": 0, "conduction_spin_splitting_coefficient_α_eV_Å": 0}, "ground_state": {"method": "r²SCAN+rVV10", "program": "dft", "energy_above_hull_meV_per_atom": 221, "magnetic_order": "none"}, "notes_on_the_results": {"notes": ["Without the coupling, neither edge is a threefold level that lies clear of the other bands, so no split-off energy is given."]}, "run_times": {"this_property": ["r²SCAN single point, 2 runs (52 atoms): 14 s (3×3×3 k-mesh) and 32 s (96 k-points) on 16 vCPUs (Intel Xeon).", "r²SCAN single point with band energies, 2 runs (52 atoms, 3×3×3 k-mesh): 17 s (bands at 30 k-points) and 33 s (bands at 92 k-points) on 16 vCPUs (Intel Xeon).", "r²SCAN+SOC single point with band energies (52 atoms, 3×3×3 k-mesh, with a search for the band edges over many further k-points): 54 s on 16 vCPUs (Intel Xeon).", "Together these used 40 vCPU-minutes."]}}